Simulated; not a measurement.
{"formula": "LaBiOSe2", "space_group": "P4/nmm", "property": "Bader charges", "method": {"name": "r²SCAN+rVV10, with Bader's analysis of the density", "program": "our DFT code", "known_error": "In our tests on over 100 crystals, our DFT code's and VASP's mean charges of an element differed by 0.01 e in the median, and by about 0.3 e at most, in perchlorates, where our DFT code's match a calculation with all the electrons."}, "notes": ["Sites are numbered by element in the order of the structure's list, and are given only where an element's atoms differ by 0.05 e or more.", "A Bader charge is not an oxidation state: in a salt it's usually smaller, and in an alloy it also counts how the atoms share the space.", "Our own script averages the atoms' charges, and gives any maximum of the density on a bond between two like atoms of a non-metal or metalloid to those atoms.", "The values leave out spin–orbit coupling.", "The remaining notes are on the crystal's structure and ground state.", "The ground state's two gaps alone don't show whether spin–orbit coupling has inverted the bands.", "Without spin–orbit coupling, the gap in r²SCAN+rVV10 of a compound of Pb, Bi or Po can be far wider than the real one, as it is in PbTe and Bi₂Te₃.", "With spin–orbit coupling a gap in r²SCAN+rVV10 is usually too narrow, unless the bands are inverted, so it needn't be nearer the real one than the gap without."], "values": {"mean_charges_e": {"La": 2.06, "Bi": 1.13, "O": -1.34, "Se": -0.92}, "charges_of_unlike_sites_e": {"Se1": -0.83, "Se2": -1.01}, "mean_basin_volumes_Å3": {"La": 19.9, "Bi": 24.5, "O": 13.1, "Se": 33.4}}, "structure": {"origin_choice": 2, "cell": {"a": 4.122, "c": 14.644}, "sites": [["La", "2c", 0.25, 0.25, 0.0829], ["Bi", "2c", 0.25, 0.25, 0.6328], ["O", "2a", 0.75, 0.25, 0], ["Se", "2c", 0.25, 0.25, 0.3978], ["Se", "2c", 0.25, 0.25, 0.8121]], "relaxed_in": "r²SCAN+rVV10", "starting_structure": "a calculated one from the Materials Project"}, "ground_state": {"method": "r²SCAN+rVV10", "program": "our DFT code", "energy_above_hull_meV_per_atom": 0, "magnetic_order": "none"}, "run_times": {"this_property": ["Our DFT code, r²SCAN+rVV10 single point with Bader charges (10 atoms, 243 k-points): 14 s on 4 vCPUs (AMD EPYC)."]}}